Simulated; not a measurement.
{"material": "amorphous B₇₅C₂₀H₅ at 1.956 g/cm³", "family": "covalent amorphous films", "design": {"base": "B", "second": "C", "second_percent": 20, "third": "H", "third_percent": 5, "fourth": null, "fourth_percent": 0, "packing": 76}, "nominal_atomic_percent": {"B": 75.0, "C": 20.0, "H": 5.0}, "method": "One cell of this glass, which learned potentials quenched from the melt and DFT then relaxed. One cell's values scatter about the glass's. Springs hindered gas molecules from forming while it was hot, and where there is Si they also hinder any O from bonding to C or H. The density is an input. So fast a quench leaves far more dangling bonds than a real film has, and the composition may really crystallise or unmix. VASP then calculated the cells in r²SCAN+rVV10 at one k-point, without spin. A cell counts as relaxed if no force is over 0.15 eV/Å. A learned potential proposes how the ions follow a strain or a field, and directions in which it slides are pinned. That can leave one cell's modulus a fifth too high. The moduli are Voigt's averages, an upper bound. Neighbours are counted within 0.4 Å of the sum of their covalent radii but not across four-membered rings, and their means are over the atoms other than hydrogen. The mean bond length averages each kind of bond's median, and leaves out bonds to hydrogen. The formation energy is from the elements' crystals and molecules, whose runs had their own cutoff and k-meshes, with no correction. The electrons' responses are plain r²SCAN's. The spectrum is of independent electrons on a finer mesh, with the empty bands raised by HSE06's shift. The index is at 633 nm, from ε∞ in a finite field, with that spectrum's dispersion. A defect's absorption can pull a cell's index below √ε∞.", "check_against_measurements": {"summary": "Against measurements on deposited films, at their measured densities, this method's mean error, and its root-mean-square error in a change, were: Young's modulus 15% high and 31% (9 cases, and 4 with no value); index 31% high and 76% (10 cases, and 7 with no value); dielectric constant κ 4% low and 23% (13 cases, and 1 with no value). Over amorphous materials of all sorts, they were 1% high and 2% for 50 bond lengths, and 1% high and 13% for 53 coordination numbers. The index did no better than predicting no change. No formation energy or thermal conductivity was compared.", "properties": {"Young's modulus": {"bar": "missed, with an error in a change of 31%, against a bar of 22% and 143% for predicting no change", "least_change_taken_as_resolved": "37%"}, "dielectric constant κ": {"bar": "missed, with an error in a change of 23%, against a bar of 15% and 40% for predicting no change", "least_change_taken_as_resolved": "27%"}, "mean bond length": {"bar": "missed, with an error in a change of 2.7% among films, against a bar of 2% and 22% for predicting no change", "least_change_taken_as_resolved": "4%"}, "mean coordination number": {"bar": "missed, with an error in a change of 13% (15% among films), against a bar of 10% and 69% for predicting no change", "least_change_taken_as_resolved": "17%"}}, "failed": {"refractive index": "an error in a change of 76%, against a bar of 3.5% and 18% for predicting no change"}}, "atoms_in_the_cell": {"B": 79, "C": 21, "H": 5}, "density_g_per_cm3": 1.956, "youngs_modulus_gpa": 223.99, "mean_coordination": 5.01, "mean_bond_length_angstrom": 1.754, "formation_energy_ev_per_atom": 0.283, "pressure_gpa": -9.656, "bulk_modulus_gpa": 114.673, "shear_modulus_gpa": 95.359, "failures": [], "structure_from_the_learned_potential": {"cubic_cell_side_angstrom": 9.808, "positions_angstrom": {"B": [[5.39, 0.236, 6.442], [1.411, 7.875, 0.461], [6.602, 7.315, 6.741], [9.406, 2.643, 9.248], [0.468, 5.79, 2.58], [0.024, 9.24, 7.885], [3.94, 6.205, 8.339], [4.938, 3.627, 8.353], [1.442, 5.836, 5.281], [6.589, 1.036, 7.579], [5.207, 4.661, 3.27], [1.707, 6.265, 1.258], [6.072, 6.806, 1.843], [6.961, 8.128, 4.232], [8.922, 0.111, 1.709], [4.746, 7.932, 1.63], [0.078, 7.744, 9.05], [5.988, 5.677, 6.205], [7.159, 2.989, 1.869], [9.719, 4.269, 4.789], [8.053, 5.915, 0.702], [6.329, 7.64, 8.494], [4.903, 0.777, 2.232], [6.255, 6.533, 3.607], [4.572, 1.563, 5.903], [9.169, 2.524, 7.442], [8.713, 0.511, 3.351], [8.348, 0.786, 7.247], [5.183, 7.772, 4.385], [7.501, 2.435, 6.799], [7.578, 0.213, 9.042], [8.2, 2.527, 3.272], [9.544, 1.602, 2.354], [9.425, 0.931, 8.602], [1.432, 5.05, 7.028], [6.521, 2.074, 3.433], [6.854, 5.91, 7.747], [0.709, 7.411, 1.993], [5.679, 6.083, 9.14], [7.503, 2.571, 0.122], [5.243, 1.068, 0.474], [6.309, 4.432, 1.713], [4.997, 7.1, 6.009], [5.206, 8.269, 7.263], [6.518, 8.45, 1.252], [9.395, 5.202, 6.909], [6.411, 2.712, 8.369], [0.313, 4.983, 0.61], [9.596, 8.43, 1.075], [5.746, 9.454, 4.615], [7.215, 9.415, 2.729], [4.0, 8.472, 0.018], [8.974, 9.129, 6.361], [8.815, 6.992, 1.993], [2.899, 5.037, 5.932], [2.597, 4.861, 4.157], [2.354, 5.644, 8.536], [4.405, 8.697, 5.704], [7.401, 7.605, 2.672], [5.477, 3.253, 4.304], [2.161, 3.994, 8.885], [3.081, 5.84, 2.001], [6.387, 4.814, 4.701], [4.602, 6.874, 2.985], [1.09, 6.337, 9.415], [8.424, 7.537, 0.101], [9.123, 6.087, 9.098], [3.308, 2.665, 0.692], [4.236, 5.723, 6.627], [8.102, 4.238, 2.658], [7.639, 8.276, 5.744], [8.028, 3.546, 8.333], [5.007, 9.359, 1.067], [1.709, 3.592, 5.951], [5.447, 3.125, 2.415], [8.78, 1.24, 0.361], [0.167, 7.827, 7.056], [7.213, 3.036, 5.026], [8.666, 9.469, 4.81]], "C": [[4.193, 2.758, 5.161], [3.513, 3.149, 8.934], [4.505, 2.094, 1.551], [6.436, 5.662, 0.753], [2.522, 8.926, 9.804], [1.747, 2.736, 1.07], [8.267, 3.98, 4.227], [5.208, 5.107, 7.815], [1.208, 2.037, 2.112], [8.977, 5.239, 1.826], [0.277, 3.69, 6.466], [6.402, 1.36, 9.241], [7.206, 8.474, 9.545], [0.98, 5.058, 3.943], [3.797, 5.394, 3.155], [6.002, 0.586, 3.337], [4.688, 7.524, 8.774], [0.908, 3.534, 0.041], [2.985, 3.555, 5.157], [0.487, 6.401, 6.446], [8.267, 5.158, 8.007]], "H": [[1.928, 1.576, 2.798], [2.391, 9.805, 0.628], [2.246, 9.239, 8.79], [3.34, 2.106, 8.569], [3.235, 8.883, 5.548]]}}, "structure_relaxed_by_dft": {"cubic_cell_side_angstrom": 9.808, "positions_angstrom": {"B": [[5.354, 0.246, 6.582], [1.436, 7.897, 0.416], [6.607, 7.298, 6.729], [9.405, 2.665, 9.26], [0.492, 5.749, 2.549], [0.032, 9.258, 7.811], [3.934, 6.182, 8.393], [4.944, 3.581, 8.303], [1.43, 5.866, 5.233], [6.623, 0.999, 7.636], [5.163, 4.635, 3.306], [1.733, 6.278, 1.222], [6.075, 6.776, 1.845], [7.061, 8.086, 4.225], [8.893, 0.064, 1.742], [4.778, 8.012, 1.813], [0.082, 7.754, 9.01], [5.98, 5.699, 6.221], [7.191, 3.022, 1.892], [9.704, 4.28, 4.778], [8.046, 5.886, 0.692], [6.356, 7.597, 8.503], [4.805, 0.774, 2.3], [6.248, 6.462, 3.564], [4.545, 1.614, 6.016], [9.177, 2.534, 7.434], [8.616, 0.527, 3.369], [8.363, 0.793, 7.285], [5.27, 7.773, 4.39], [7.52, 2.428, 6.821], [7.6, 0.187, 9.029], [8.195, 2.491, 3.313], [9.515, 1.562, 2.318], [9.421, 0.903, 8.626], [1.442, 5.123, 7.047], [6.518, 2.077, 3.47], [6.861, 5.921, 7.772], [0.704, 7.407, 1.924], [5.696, 6.074, 9.149], [7.56, 2.654, 0.127], [5.308, 1.109, 0.542], [6.315, 4.441, 1.702], [5.016, 7.112, 5.992], [5.162, 8.25, 7.288], [6.495, 8.456, 1.247], [9.393, 5.191, 6.888], [6.428, 2.709, 8.357], [0.401, 5.008, 0.594], [9.584, 8.435, 1.036], [5.801, 9.46, 4.607], [7.181, 9.417, 2.678], [4.006, 8.498, 9.788], [8.925, 9.162, 6.374], [8.842, 7.006, 2.002], [2.89, 5.095, 5.881], [2.576, 4.83, 4.155], [2.341, 5.64, 8.496], [4.475, 8.743, 5.698], [7.405, 7.591, 2.636], [5.474, 3.256, 4.358], [2.201, 3.967, 8.862], [3.084, 5.853, 2.018], [6.324, 4.86, 4.711], [4.616, 6.866, 3.002], [1.099, 6.356, 9.386], [8.426, 7.532, 0.052], [9.156, 6.103, 9.108], [3.318, 2.671, 0.689], [4.181, 5.748, 6.636], [8.144, 4.227, 2.671], [7.78, 8.079, 5.751], [8.052, 3.558, 8.348], [4.945, 9.381, 1.11], [1.748, 3.618, 6.021], [5.443, 3.14, 2.451], [8.781, 1.231, 0.348], [0.071, 7.838, 7.006], [7.211, 3.031, 5.042], [8.278, 9.349, 4.772]], "C": [[4.207, 2.773, 5.231], [3.529, 3.098, 8.913], [4.491, 2.112, 1.597], [6.43, 5.642, 0.738], [2.534, 8.968, 9.728], [1.749, 2.755, 1.074], [8.279, 3.97, 4.231], [5.164, 5.097, 7.815], [1.188, 2.024, 2.08], [8.969, 5.257, 1.816], [0.28, 3.693, 6.47], [6.477, 1.399, 9.324], [7.206, 8.461, 9.536], [0.959, 5.054, 3.919], [3.784, 5.361, 3.155], [5.994, 0.594, 3.34], [4.688, 7.5, 8.798], [0.921, 3.543, 0.033], [2.97, 3.574, 5.164], [0.441, 6.406, 6.385], [8.276, 5.161, 8.015]], "H": [[1.899, 1.55, 2.773], [2.378, 0.068, 0.517], [2.248, 9.21, 8.692], [3.379, 2.031, 8.592], [3.325, 8.971, 5.452]]}}, "run_times": ["melt and quenches on learned NEPs in LAMMPS, and an anneal on PET-MAD-S 1.6, 6 runs (103 to 107 atoms): 2,875 to 6,368 s each on 4 vCPUs (AMD EPYC, Intel Xeon).", "r²SCAN+rVV10 relaxation in VASP, 6 runs (103 to 107 atoms): 463 to 1,289 s each on 16 vCPUs (AMD EPYC, Intel Xeon).", "r²SCAN response to a field in VASP, 3 runs (103 to 105 atoms): 392 to 1,424 s each on 16 vCPUs (AMD EPYC, Intel Xeon).", "r²SCAN+rVV10 force constants in VASP, 3 runs (103 to 105 atoms): 467 to 809 s each on 16 vCPUs (AMD EPYC, Intel Xeon).", "r²SCAN+rVV10 elastic constants in VASP, 6 runs (103 to 107 atoms): 435 to 1,148 s each on 16 vCPUs (AMD EPYC, Intel Xeon).", "HSE06 levels in VASP, 4 runs (103 to 107 atoms): 46 to 95 s each on 16 vCPUs (AMD EPYC, Intel Xeon).", "r²SCAN optical spectrum in VASP, 4 runs (103 to 107 atoms): 139 to 310 s each on 16 vCPUs (AMD EPYC, Intel Xeon).", "r²SCAN response to a field in VASP, with no result: 3,952 s on 16 vCPUs (AMD EPYC)."]}